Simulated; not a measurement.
{"formula": "La2Re3B7", "space_group": "Pcca", "property": "relaxed structure and formation energy", "method": {"name": "r²SCAN", "program": "our DFT code", "known_error": "On alloys and other crystals with few anions or none in our tests, it missed measured formation enthalpies by 0.05 eV per atom and volumes by 1.5% on average. Its competing phases and elements may have used any of our builds. Put on one zero, their energies agreed within 0.13 meV per atom in nine of ten, but about one magnetic run in fifty ended in another state."}, "notes": ["The values with spin–orbit coupling rest on a further run, with no atom moved. All the others leave it out. In our tests on six compounds, our DFT code and VASP differed by 0.01 eV per atom on average in the coupling's effect on the formation energy.", "The hull is built from a list of measured and predicted phases of these elements, in the same method. Most of those were relaxed by a learned potential and then loosely by DFT, which in a few left the potential's cell as it was.", "In our tests the cohesive energies of 22 transition metals missed by 0.4 eV per atom on average, and a compound carries its elements' errors in proportion.", "The states at the Fermi level are averaged over about 0.1 eV.", "A label such as Re1 counts that element's sites, in the structure's order.", "The formation energy is relative to double hcp La, hcp Re and α-rhombohedral B.", "Our list of phases has no other structure of this formula, so none was compared."], "structure": {"cell": {"a": 7.678, "b": 6.785, "c": 11.658}, "sites": [["La", "8f", 0.1764, 0.2363, 0.1779], ["Re", "4d", 0.25, 0, 0.4321], ["Re", "8f", 0.0909, 0.3948, 0.9195], ["B", "4c", 0, 0.6328, 0.25], ["B", "8f", 0.0328, 0.1043, 0.5406], ["B", "8f", 0.0402, 0.1236, 0.8171], ["B", "8f", 0.1291, 0.3032, 0.4615]], "relaxed_in": "r²SCAN", "before_relaxation": {"source": "a measured one from the Crystallography Open Database", "space_group": "Pcca", "cell": {"a": 7.681, "b": 6.773, "c": 11.658}, "sites": [["La", "8f", 0.178, 0.2883, 0.1774], ["Re", "4d", 0.25, 0, 0.4317], ["Re", "8f", 0.0912, 0.395, 0.9194], ["B", "4c", 0, 0.63, 0.25], ["B", "8f", 0.034, 0.102, 0.546], ["B", "8f", 0.04, 0.125, 0.814], ["B", "8f", 0.129, 0.299, 0.462]]}}, "values": {"formation_energy_eV_per_atom": -0.526, "energy_above_hull_meV_per_atom": 0, "cohesive_energy_eV_per_atom": 6.68, "band_gap_eV": 0.0, "states_at_fermi_level_per_eV_per_atom": 0.24, "unenhanced_sommerfeld_coefficient_mJ_per_K2_per_mol_of_atoms": 0.56, "density_g_per_cm3": 9.97, "volume_Å3_per_atom": 12.65, "magnetic_order": "none", "formation_energy_with_spin_orbit_eV_per_atom": -0.51, "band_gap_with_spin_orbit_eV": 0.0, "states_at_fermi_level_with_spin_orbit_per_eV_per_atom": 0.24, "dimensions_of_bonding": 3, "is_polar": false, "nearest_neighbours_Å": {"B–B": 1.68, "Re–B": 2.1, "La–B": 2.77}, "neighbours": {"La": "12 B at 2.77 to 3.36 Å, 3 La (1 at 3.19, 1 at 3.40 and 1 at 3.75 Å) and 6 Re at 3.27 to 3.55 Å", "Re1": "8 B at 2.21 to 2.31 Å, 2 Re at 2.95 Å and 4 La (2 at 3.33 and 2 at 3.42 Å)", "Re2": "6 B at 2.10 to 2.29 Å, 3 Re (1 at 2.74, 1 at 2.83 and 1 at 2.95 Å) and 4 La at 3.27 to 3.55 Å", "B1": "2 B at 1.85 Å (54° apart), 2 Re at 2.10 Å and 4 La (2 at 2.77 and 2 at 3.13 Å)", "B2": "3 B (1 at 1.76, 1 at 1.78 and 1 at 1.79 Å), 3 Re (1 at 2.21, 1 at 2.24 and 1 at 2.31 Å) and 2 La at 2.89 and 3.02 Å", "B3": "3 B (1 at 1.68, 1 at 1.76 and 1 at 1.85 Å), 2 Re at 2.23 and 2.26 Å and 4 La at 2.82 to 3.11 Å", "B4": "1 B at 1.79 Å, 4 Re at 2.13 to 2.29 Å and 3 La (1 at 2.89, 1 at 2.97 and 1 at 3.36 Å)"}, "lowest_mixture_of_other_formulas": [{"formula": "La2Re3B5", "space_group": "C2", "share_of_atoms": 0.705, "formation_energy_eV_per_atom": -0.473, "structure_is_from": "Alexandria"}, {"formula": "LaB6", "space_group": "Pm-3m", "share_of_atoms": 0.179, "formation_energy_eV_per_atom": -0.628, "structure_is_from": "the Materials Project"}, {"formula": "ReB2", "space_group": "P6_3/mmc", "share_of_atoms": 0.115, "formation_energy_eV_per_atom": -0.459, "structure_is_from": "the Materials Project"}], "energy_above_that_mixture_meV_per_atom": -27}, "measured": ["Measured at an unlisted temperature: a = 7.681 Å, b = 6.773 Å and c = 11.658 Å (Dopovidi Akademii Nauk Ukrains'koi RSR, Seriya B: Geologichni, Khimichni ta Biologichni Nauki, page 25, 1982; COD 1511679). The relaxed volume is 0.1% larger. In the measured cell, the relaxed fractional coordinates put the farthest atom 0.35 Å from its measured place. One La atom's 2 nearest La in the measured crystal lie at a mean of 3.14 Å, and in the relaxed one the same atoms lie at a mean of 3.47 Å. One La atom's 2 nearest Re in the measured crystal lie at a mean of 3.18 Å, and in the relaxed one the same atoms lie at a mean of 3.35 Å. Either the calculation or the measurement may be at fault, since published coordinates are often much less sure than the cell.", "Measured: volume 12.64 Å³/atom (diffraction)."], "notes_on_the_results": {"notes": ["DFT reaches this structure both by itself and after a learned potential has taken the relaxation's first steps. No distortion of lower symmetry was looked for, except any that an order of spins or orbitals brings, so the crystal may be unstable against one.", "The relaxed crystal is itself among the listed phases, one from the Materials Project, and the Materials Project or the COD lists a sample in its space group.", "No lower state came from starting with parallel spins."]}, "run_times": {"relaxation_and_ground_state": ["The learned potential PET-MAD, first guess at the structure, which DFT may not use (48 atoms): 15 s on 4 vCPUs (AMD EPYC).", "Our DFT code, r²SCAN single point, 6 runs (48 atoms): from 14 s (72 k-points, light settings) to 33 s (72 k-points, spin-polarised, light settings) on 16 vCPUs (AMD EPYC), summing to 2.2 min.", "Our DFT code, r²SCAN relaxation, 2 runs (48 atoms, 6 steps): 21 s (24 k-points) and 28 s (72 k-points) on 16 vCPUs (AMD EPYC).", "Our DFT code, r²SCAN single point with band energies (48 atoms, 90 k-points, bands at 102 k-points): 72 s on 16 vCPUs (AMD EPYC).", "Our DFT code, r²SCAN single point with density of states (48 atoms, 54 k-points, 432-point k-mesh for the density of states): 45 s on 16 vCPUs (AMD EPYC).", "Our DFT code, r²SCAN+SOC single point with density of states (48 atoms, 54 k-points, 432-point k-mesh for the density of states): 3.3 min on 16 vCPUs (AMD EPYC).", "Together these used 2.2 vCPU-hours."]}}